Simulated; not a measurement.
{"formula": "CdS", "space_group": "P6_3mc", "property": "a dopant's or impurity's charge states, levels and formation energy", "of": {"defect": "Pt on Cd's site"}, "series": ["Guests on Cd's site in CdS (P6_3mc)", "Pt on Cd's site in different crystals"], "results": {"r²SCAN+rVV10": {"method": {"name": "r²SCAN+rVV10 supercell at one k-point, searched from several starting structures in PBEsol, corrected for its size, and set against HSE06's band edges, with the energies of the states that are stable or nearly so from a larger supercell of 96 atoms", "program": "VASP 6.6.1 for the supercells and the alignment of the band edges, and our DFT code for the host's permittivities, gap in HSE06 and competing phases, with our own scripts for the search, the relaxations and the size correction", "known_error": "As it's run here, against 33 measured levels of 4d and 5d metals on a site (21 in Si or Ge), this method was 0.18 eV off on average, or 14% of the gap (35% at worst), and mostly too high, where guessing mid-gap is 26% off. Any that it didn't find in the gap (5) count as at its edge. That passed our mark. The tests of the method as it's run here weren't blind: the calculation, and our rules for which values count, were refined after results on those cases had been seen, though nothing was fitted to them. Formation energies were checked only for 8 interstitial 3d metals in Si, and were 0.43 eV (16%) from measured ones on average, and mostly too low.", "formation_energies": "They are VASP's, all raised by 0.10 eV, which is our DFT code's difference from it on single points at a charge of 0, each with its own elements. That is because VASP's PAW files here are lighter."}, "values": {"host_band_gap_in_HSE06_eV": 2.23, "stable_charges": [1, 0, -1], "transition_levels": [{"charges": "+1/0", "above_valence_band_eV": 0.88, "below_conduction_band_eV": 1.34}, {"charges": "0/-1", "above_valence_band_eV": 1.73, "below_conduction_band_eV": 0.5}], "formation_energy_with_fermi_level_at_valence_band_top_eV": {"+3": 1.95, "+2": 1.62, "+1": 1.61, "0": 2.49, "-1": 4.22, "-2": 6.47}, "formation_energy_with_fermi_level_in_mid_gap_eV": 2.49, "growth_for_these_energies": {"favours_the_defect": "most", "chemical_potentials_from_elements_at_0_K_eV": {"Pt": -0.74, "Cd": -1.28}, "in_equilibrium_with": ["solid PtS from the Materials Project"]}, "unpaired_electrons": {"+1": null, "0": 2, "-1": 1}}, "bader_charges": {"method": "Bader's partition of r²SCAN+rVV10's density in our DFT code, on VASP's structures and spins, in units of e. They are usually much smaller than formal charges.", "by_the_cell's_charge": {"+1": {"guest": 0.45, "atom_that_it_replaces": 0.94, "nearest_neighbours": [{"element": "S", "count": 4, "mean_charge": -0.71, "in_the_perfect_crystal": -0.94}]}, "0": {"guest": 0.33, "atom_that_it_replaces": 0.94, "nearest_neighbours": [{"element": "S", "count": 4, "mean_charge": -0.78, "in_the_perfect_crystal": -0.94}]}, "−1": {"guest": 0.06, "atom_that_it_replaces": 0.94, "nearest_neighbours": [{"element": "S", "count": 3, "mean_charge": -0.8, "in_the_perfect_crystal": -0.94}]}}}, "second_code": {"method": "Our DFT code repeated the stable states in r²SCAN+rVV10 as single points on VASP's structures and spins, with its own PAW files and its own energies of the elements. It then searched each for a lower electronic state, with the spin free and the atoms held. The structures, the band edges, any change in a larger supercell and any hydrogen-like estimate are taken from the first calculation, so those aren't checked.", "levels_above_valence_band": {"(+1/0)": {"VASP_eV": 0.88, "dft_eV": 0.9, "difference_as_percent_of_the_gap": 0.5}, "(0/−1)": {"VASP_eV": 1.73, "dft_eV": 1.73, "difference_as_percent_of_the_gap": 0.1}}, "formation_energy_from_the_elements_in_mid_gap": {"VASP_eV": 2.92, "dft_eV": 3.02, "difference_as_percent": 3.5}, "search_by_charge": {"+1": "It found no state more than 0.05 eV lower.", "0": "It found no state more than 0.05 eV lower.", "−1": "It found no state more than 0.05 eV lower."}}}, "HSE06": {"method": {"name": "HSE06 supercell at one k-point, with the atoms relaxed from where r²SCAN+rVV10 left them after a search in PBEsol, and corrected for its size, with r²SCAN+rVV10's changes of energy in a larger supercell of 96 atoms", "program": "Our DFT code, after the semilocal runs in VASP 6.6.1, with our own scripts for the search, the relaxations and the size correction", "known_error": "As it's run here, against 33 measured levels of 4d and 5d metals on a site (21 in Si or Ge), this method was 0.12 eV off on average, or 10% of the gap (32% at worst), and mostly too high, where guessing mid-gap is 26% off. Any that it didn't find in the gap (6) count as at its edge. That passed our mark. The tests of the method as it's run here weren't blind: the calculation, and our rules for which values count, were refined after results on those cases had been seen, though nothing was fitted to them."}, "values": {"host_band_gap_eV": 2.23, "stable_charges": [1, 0, -1], "transition_levels": [{"charges": "+1/0", "above_valence_band_eV": 0.79, "below_conduction_band_eV": 1.43}, {"charges": "0/-1", "above_valence_band_eV": 1.76, "below_conduction_band_eV": 0.47}], "capture_of_a_carrier": {"charge_before": 1, "captures": "electron", "zero_phonon_line_eV": 1.43, "relaxation_energy_eV": 0.36, "mean_phonon_energy_meV": 28, "huang_rhys_factor": 13.0, "classical_barrier_to_nonradiative_capture_eV": 0.79, "emission_peak_if_radiative_eV": 1.07, "emission_width_at_300_K_eV": 0.34}}}, "DD-RSH-CAM": {"method": {"name": "DD-RSH-CAM supercell at one k-point, with the atoms relaxed from where r²SCAN+rVV10 left them after a search in PBEsol, and corrected for its size, with r²SCAN+rVV10's changes of energy in a larger supercell of 96 atoms", "program": "Our DFT code, after the semilocal runs in VASP 6.6.1, with our own scripts for the search, the relaxations and the size correction", "known_error": "As it's run here, against 31 measured levels of 4d and 5d metals on a site (21 in Si or Ge), this method was 0.17 eV off on average, or 13% of the gap (32% at worst), and mostly too high, where guessing mid-gap is 25% off. Any that it didn't find in the gap (6) count as at its edge. That passed our mark. It gave no value for 2 more. The tests of the method as it's run here weren't blind: the calculation, and our rules for which values count, were refined after results on those cases had been seen, though nothing was fitted to them."}, "values": {"host_band_gap_eV": 2.81, "stable_charges": [1, 0, -1], "transition_levels": [{"charges": "+1/0", "above_valence_band_eV": 1.06, "below_conduction_band_eV": 1.75}, {"charges": "0/-1", "above_valence_band_eV": 2.19, "below_conduction_band_eV": 0.62}], "capture_of_a_carrier": {"charge_before": 1, "captures": "electron", "zero_phonon_line_eV": 1.75, "relaxation_energy_eV": 0.4, "mean_phonon_energy_meV": 29, "huang_rhys_factor": 13.8, "classical_barrier_to_nonradiative_capture_eV": 1.12, "emission_peak_if_radiative_eV": 1.34, "emission_width_at_300_K_eV": 0.36}}}}, "formation_energy_from_the_elements_in_mid_gap": {"about": "The guest comes from its element at 0 K, and any atom that it replaces returns to its own, so no compound limits their chemical potentials. The Fermi level is in the middle of HSE06's gap, and each method has its own lowest charge there. The elements have r²SCAN's structures and magnetic orders in each method, but for weak moments and moves worth under 0.05 eV, and any change that r²SCAN found in a larger supercell is added in each. Unless it's noted otherwise, the r²SCAN and rev-vdW-DF2 values are VASP's, shifted by our DFT code's difference from it on single points in r²SCAN. The HSE06 value comes from the same code and supercells as its levels, with no dispersion forces. The rev-vdW-DF2 value comes from single points in VASP on r²SCAN's structures and spins, at each charge within 0.5 eV of the lowest in r²SCAN. HSE06's and rev-vdW-DF2's formation energies haven't been checked against measurements. HSE06's value rests on elemental Pt, and a hybrid is poorly suited to a metal with partly filled d bands.", "r²SCAN+rVV10": {"program": "VASP, shifted towards our DFT code", "charge": 0, "energy_eV": 3.02}, "HSE06": {"program": "our DFT code", "charge": 0, "energy_eV": 2.7, "by_charge_with_fermi_level_at_valence_band_top_eV": {"+1": 1.91, "0": 2.7, "−1": 4.46}}, "rev-vdW-DF2": {"program": "VASP, shifted towards our DFT code", "charge": 0, "energy_eV": 2.89}, "agreement": {"on_the_sign": "they agree", "spread_eV": 0.32, "spread_as_percent_of_the_mean_size": 11}}, "explaining_quantities": {"about": "These are for the first supercell, and the charges that came out stable, except those whose energy is only an estimate. Each functional relaxes from the last one's structure, and stops once it's predicted to gain under 8 meV more (16 in r²SCAN, after its first step), so distances may be a few hundredths of an Å off its own minimum, or still the last one's. One k-point can split bonds that should be equal, by as much as 6% for a soft centre in a narrow gap, and so a splitting of that size doesn't show a real distortion. A guest's move off its site may be false too. Orbitals are Kohn–Sham ones at the supercell's one k-point, which misses the band edges, and count from that functional's own valence-band top with no correction for the cell's charge, so they aren't transition levels. The nearest atoms needn't all be bonded.", "host_band_edges_on_r²SCAN+rVV10's_structure_with_the_mean_potentials_aligned": {"r²SCAN+rVV10": {"valence_band_top_eV": 0.0, "conduction_band_bottom_eV": 1.6}, "HSE06": {"valence_band_top_eV": -0.38, "conduction_band_bottom_eV": 1.85}}, "host_static_permittivity_in_r²SCAN_principal_values": [8.5, 8.5, 9.1], "r²SCAN+rVV10": {"moments_and_shares": "within VASP's atomic spheres", "nearest_atoms_of_the_replaced_atom_Å": {"S": [2.53, 2.53, 2.53, 2.54]}, "by_charge": {"+1": {"is_settled": false, "no_atom_moved_in_this_functional": true, "nearest_atoms_Å": {"S": [2.35, 2.35, 2.35, 2.35]}, "guest_off_its_site_Å": 0.03, "largest_move_of_a_host_atom_Å": 0.2, "the_cell's_moment_μB": 3, "moment_on_the_guest_μB": 1.23, "highest_filled_orbital": {"eV": 0.09, "percent_on_the_guest": 30}, "lowest_empty_orbital": {"eV": 0.81, "percent_on_the_guest": 56}}, "0": {"nearest_atoms_Å": {"S": [2.38, 2.38, 2.43, 2.44]}, "guest_off_its_site_Å": 0.33, "largest_move_of_a_host_atom_Å": 0.31, "the_cell's_moment_μB": 2, "moment_on_the_guest_μB": 0.99, "highest_filled_orbital": {"eV": 0.59, "percent_on_the_guest": 52}, "lowest_empty_orbital": {"eV": 1.3, "percent_on_the_guest": 64}}, "-1": {"nearest_atoms_Å": {"S": [2.29, 2.32, 2.47, 3.05]}, "guest_off_its_site_Å": 0.87, "largest_move_of_a_host_atom_Å": 0.43, "the_cell's_moment_μB": 1, "moment_on_the_guest_μB": 0.49, "highest_filled_orbital": {"eV": 0.94, "percent_on_the_guest": 55}, "lowest_empty_orbital": {"eV": 1.74, "percent_on_the_guest": 60}}}}, "HSE06": {"moments_and_shares": "Hirshfeld's and Voronoi's, in our DFT code", "nearest_atoms_of_the_replaced_atom_Å": {"S": [2.53, 2.53, 2.53, 2.54]}, "by_charge": {"+1": {"nearest_atoms_Å": {"S": [2.37, 2.37, 2.37, 2.38]}, "guest_off_its_site_Å": 0.02, "largest_move_of_a_host_atom_Å": 0.17, "the_cell's_moment_μB": 3, "moment_on_the_guest_μB": 1.4, "highest_filled_orbital": {"eV": 0.0, "percent_on_the_guest": 16}, "lowest_empty_orbital": {"eV": 1.44, "percent_on_the_guest": 43}}, "0": {"nearest_atoms_Å": {"S": [2.38, 2.39, 2.44, 2.45]}, "guest_off_its_site_Å": 0.31, "largest_move_of_a_host_atom_Å": 0.29, "the_cell's_moment_μB": 2, "moment_on_the_guest_μB": 1.13, "highest_filled_orbital": {"eV": 0.51, "percent_on_the_guest": 35}, "lowest_empty_orbital": {"eV": 2.06, "percent_on_the_guest": 51}}, "-1": {"nearest_atoms_Å": {"S": [2.29, 2.32, 2.49, 3.12]}, "guest_off_its_site_Å": 0.85, "largest_move_of_a_host_atom_Å": 0.39, "the_cell's_moment_μB": 1, "moment_on_the_guest_μB": 0.57, "highest_filled_orbital": {"eV": 1.0, "percent_on_the_guest": 40}, "lowest_empty_orbital": {"eV": 2.63, "percent_on_the_guest": 44}}}}, "DD-RSH-CAM": {"moments_and_shares": "Hirshfeld's and Voronoi's, in our DFT code", "nearest_atoms_of_the_replaced_atom_Å": {"S": [2.53, 2.53, 2.53, 2.54]}, "by_charge": {"+1": {"nearest_atoms_Å": {"S": [2.37, 2.37, 2.37, 2.38]}, "guest_off_its_site_Å": 0.01, "largest_move_of_a_host_atom_Å": 0.17, "the_cell's_moment_μB": 3, "moment_on_the_guest_μB": 1.47, "highest_filled_orbital": {"eV": -0.1, "percent_on_the_guest": 10}, "lowest_empty_orbital": {"eV": 2.13, "percent_on_the_guest": 44}}, "0": {"nearest_atoms_Å": {"S": [2.39, 2.4, 2.45, 2.45]}, "guest_off_its_site_Å": 0.3, "largest_move_of_a_host_atom_Å": 0.28, "the_cell's_moment_μB": 2, "moment_on_the_guest_μB": 1.22, "highest_filled_orbital": {"eV": 0.41, "percent_on_the_guest": 30}, "lowest_empty_orbital": {"eV": 2.89, "percent_on_the_guest": 52}}, "-1": {"nearest_atoms_Å": {"S": [2.3, 2.33, 2.5, 3.11]}, "guest_off_its_site_Å": 0.84, "largest_move_of_a_host_atom_Å": 0.38, "the_cell's_moment_μB": 1, "moment_on_the_guest_μB": 0.63, "highest_filled_orbital": {"eV": 0.96, "percent_on_the_guest": 38}, "lowest_empty_orbital": {"eV": 3.47, "percent_on_the_guest": 38}}}}}, "structure": {"host": {"relaxed_in": "r²SCAN+rVV10", "relaxed_by": "our DFT code", "cell": {"a": 4.144, "c": 6.736}, "sites": [["Cd", "2b", "1/3", "2/3", 0], ["S", "2b", "1/3", "2/3", 0.3768]], "starting_structure": "a measured one from the Crystallography Open Database"}, "defect_in_r²SCAN+rVV10": {"supercell_vectors_Å": [[8.287, 0.0, -6.736], [-4.144, 7.177, -6.736], [4.144, 7.177, 6.736]], "the_16_nearest_atoms_from_the_guest_by_charge_Å": {"+1, not settled": [["S", 1.93, -1.09, -0.77], ["S", 0.03, 2.22, -0.79], ["S", 0.03, 0.01, 2.35], ["S", -1.93, -1.1, -0.79], ["Cd", -2.04, -1.19, 3.34], ["Cd", -2.02, -1.16, -3.38], ["Cd", 0.02, 2.42, 3.33], ["Cd", -4.12, 0.02, 0.02], ["Cd", -2.04, -3.58, -0.03], ["Cd", 2.12, -1.18, 3.33], ["Cd", 2.07, -1.17, -3.36], ["Cd", -2.07, 3.57, -0.03], ["Cd", 2.06, -3.58, 0.02], ["Cd", 0.04, 2.38, -3.37], ["Cd", 2.1, 3.57, 0.02], ["Cd", 4.15, 0.03, -0.02]], "0": [["S", 0.3, 0.23, 2.35], ["S", -1.79, -1.03, -1.18], ["S", 2.01, -0.96, -0.99], ["S", 0.16, 2.23, -0.98], ["Cd", -1.8, -1.0, 3.13], ["Cd", -1.86, -3.41, -0.25], ["Cd", -3.89, 0.1, -0.24], ["Cd", 2.22, -3.4, -0.22], ["Cd", -1.85, 3.62, -0.23], ["Cd", 2.32, -1.06, 3.18], ["Cd", 0.22, 2.6, 3.21], ["Cd", 4.22, 0.1, -0.24], ["Cd", 2.19, 3.61, -0.25], ["Cd", -1.85, -1.04, -3.72], ["Cd", 0.19, 2.47, -3.53], ["Cd", 2.24, -1.03, -3.53]], "-1": [["S", 0.62, 0.62, 2.12], ["S", -1.66, -0.7, -1.46], ["S", 2.07, -0.56, -1.22], ["S", 0.36, 2.73, -1.32], ["Cd", -1.55, -0.61, 2.61], ["Cd", -1.66, -3.06, -0.55], ["Cd", -3.71, 0.5, -0.55], ["Cd", 2.38, -2.98, -0.56], ["Cd", 2.59, -0.73, 2.9], ["S", -1.68, -3.08, 1.99], ["Cd", 0.43, 3.04, 2.83], ["S", -3.78, 0.48, 2.01], ["Cd", -1.59, -0.6, -3.98], ["Cd", -1.61, 4.03, -0.58], ["Cd", 4.34, 0.47, -0.61], ["S", 2.49, -3.08, 1.99]]}}}, "notes": {"on all the methods": ["Charges from +4 to −2 were calculated, in a supercell of 48 atoms whose images lie 10.7 Å apart. There, at one mean-value k-point, away from Γ, VASP relaxed 88 defect structures with PBEsol, and then, with r²SCAN+rVV10, the best at each charge that the defect held. A relaxation stops, often at its first step in the second functional, once it is predicted to gain under 4 meV more in the first or 8 meV in the second (16 after its first step), and that gain is counted. One that runs out of steps may have up to 50 meV left. The size correction (after Kumagai and Oba) uses a static permittivity of 8.5 to 9.1 by axis. Of the structures in PBEsol, 48 began from random distortions, at charges of +3, +2, +1, 0, −1 and −2. Where PBEsol left other forms near the best there, the lowest few were relaxed in r²SCAN+rVV10 too. Last, eight in PBEsol began from the best structure of a nearby charge. That stage found no clearly lower state that is counted. Since the first supercell's size can decide between close structures, four more of them, at charges of 0 and −1, were relaxed in r²SCAN+rVV10 in a larger one too. No clearly lower state came of that.", "Only the nearest neighbours are listed, so longer bonds may be left out.", "Every value leaves out spin–orbit coupling, which in r²SCAN+rVV10 hardly changes the host's gap. It is strong in the 5d shell of Pt, so any level or spin that involves that shell is less sure.", "The host was relaxed with its symmetry kept. On a coarser k-mesh that both codes took, VASP's gap with the supercell's PAW files differs from our DFT code's in HSE06 by −0.007 eV (−0.3%), and in DD-RSH-CAM by +0.011 eV (+0.4%).", "DD-RSH-CAM's share of exact exchange comes from the electronic permittivity in r²SCAN, and wasn't made self-consistent. Fitted to the screening in the random-phase approximation on r²SCAN's bands, its inverse range is 1.25 Å⁻¹.", "The search can still miss a lower structure. In 91 settled defects of a random sample, twelve further random starting structures at each charge that they held lowered the least energy at some Fermi level by over 0.1 eV in 11, in r²SCAN's first supercell. The median of those falls was 0.4 eV (17% of the gap), and the largest 1.9 eV. Counting unstable charges too, 27 of 424 states fell by over 0.1 eV. This record's values include no such further random structures.", "To scale any error here, 0.1 eV is 4.5% of this crystal's gap in HSE06. The tests and other runs of ours that the methods' notes cite mostly used earlier builds of the programs."], "on r²SCAN+rVV10": ["Aligned by the mean electrostatic potential, HSE06's valence-band top lies 0.38 eV below r²SCAN+rVV10's, and its conduction-band bottom 0.26 eV above r²SCAN+rVV10's, whose gap is 1.60 eV with the supercell's settings. Unless it is said below, a deep level stays put while those edges move, so its depth changes by that edge's shift.", "With r²SCAN+rVV10, VASP also relaxed the states that are stable or nearly so in a larger supercell, of 96 atoms whose images lie 13.5 Å apart, and corrected them likewise. That changed their energies by +0.07 eV at +2, 0.00 eV at +1, −0.04 eV at 0, −0.03 eV at −1 and −0.10 eV at −2. The results include those changes, while the structures and the relaxation that follows a capture are the first cell's. Any other charge takes the change of the nearest one that was repeated. Counting from the valence-band top, the first cell alone gave (+2/+1) at 0.06 eV; (+1/0) at 0.93 eV; (0/−1) at 1.72 eV.", "At a charge of +1, with three unpaired electrons and 54% of the atoms' spin on one Pt, it has 4 S at 2.35 Å, where Cd had 4 S at 2.53 Å. At a charge of 0, with two unpaired electrons and 64% of the atoms' spin on one Pt, it has 4 S at 2.38 to 2.44 Å, where Cd had 4 S at 2.53 Å, and lies 0.3 Å off the site. At a charge of −1, with one unpaired electron and 65% of the atoms' spin on one Pt, it has 3 S at 2.29 to 2.47 Å, where Cd had 4 S at 2.53 Å (of which 1 S is now 3.05 Å away), and lies 0.9 Å off the site.", "The atoms then move, by 5.8 amu^½ Å in mass-weighted distance, and give 0.36 eV to phonons, so the emission peaks at 0.99 eV. Of that relaxation, 0.11 eV is the correction for the cell's size, mostly for the ions' polarisation beyond it. The motion and its forces are only those within the cell. By the forces that set off that motion, the phonons' mean energy is 27 meV, and so the Huang–Rhys factor is 13. That makes the band 0.23 eV wide at half its height in the cold, and 0.34 eV at 300 K. The two states' parabolas cross 0.68 eV up, which is the classical barrier to capture without light. Any error in HSE06's gap passes into these energies. Stiff modes rule the phonons' mean energy, so the Huang–Rhys factor is a lower bound. This isn't the light of a transition within Pt's own d or f shells, which wasn't calculated. In our tests of an earlier version of this method in GaN, emission peaks were 0.15 to 0.9 eV too low, or 4 to 26% of its gap.", "Where Pt has a partly filled d or f shell, its levels are less sure, since r²SCAN misplaces such a shell. The spin isn't settled, since in the first supercell, with one unpaired electron the charge of +1 lies only about 0.12 eV higher than with three.", "With the Fermi level at the valence-band top, the formation energy is 2.71 eV at a charge of +4. By these runs that charge is never stable, and in a larger cell the defect may not keep it.", "The size correction reaches 1.7 eV in the first supercell, so the energy at a charge of +3 is less sure.", "The chemical potentials rest on energies at 0 K in r²SCAN+rVV10, by our DFT code, of the elements, the host and any competing phases, each relaxed within its symmetry and searched for lower magnetic states in small cells. Those phases were picked from lists of known and predicted crystals by earlier calculations and learned potentials' estimates, so one may have been missed. Unmeasured cells that seem to be only the host with a little of the guest weren't counted.", "The formation energy depends only on the difference between the two chemical potentials, and other pairs may give the same."], "on HSE06": ["Our DFT code then relaxed the perfect cell and ten of the defect's structures in HSE06, on the same lattice but without dispersion forces. The perfect cell's atoms hardly moved. The valence-band top and the gap of 2.23 eV are HSE06's by our DFT code for the crystal's own cell, whose atoms were relaxed likewise, but on a k-mesh and with its symmetry kept. That hardly changed the gap.", "At each structure's end our DFT code searched for a lower electronic state, with the net spin free. The atoms were held in that search, so it can miss a state that is lower only once they have moved. For the states that count it found none more than 0.03 eV lower.", "With r²SCAN+rVV10, VASP also relaxed the states that are stable or nearly so in a larger supercell, of 96 atoms whose images lie 13.5 Å apart, and corrected them likewise. That changed their energies by +0.07 eV at +2, 0.00 eV at +1, −0.04 eV at 0, −0.03 eV at −1 and −0.10 eV at −2. HSE06 wasn't run in that cell, and its energies at those charges are given the same changes. Any other charge takes the change of the nearest one that was repeated.", "As the Fermi level rises through the gap, the defect's charge goes from +1 to 0, then −1. (+1/0) lies 0.79 eV above the valence-band top and 1.43 eV below the conduction-band bottom. (0/−1) lies 1.76 eV above the valence-band top and 0.47 eV below the conduction-band bottom.", "Counting from the valence-band top, the study from r²SCAN+rVV10's energies, in the same gap, has (+1/0) at 0.88 eV; (0/−1) at 1.73 eV.", "At a charge of +1, with three unpaired electrons and 47% of the atoms' spin on one Pt, it has 4 S at 2.37 Å, where Cd had 4 S at 2.53 Å. At a charge of 0, with two unpaired electrons and 57% of the atoms' spin on one Pt, it has 4 S at 2.38 to 2.45 Å, where Cd had 4 S at 2.53 Å, and lies 0.3 Å off the site. At a charge of −1, with one unpaired electron and 57% of the atoms' spin on one Pt, it has 3 S at 2.29 to 2.49 Å, where Cd had 4 S at 2.53 Å (of which 1 S is now 3.12 Å away), and lies 0.8 Å off the site.", "At a charge of −2 it can rearrange, but the best such structure that was found misses being stable by 0.13 eV where it comes nearest: it has 2 S at 2.28 Å and 1 Cd at 2.71 Å, where Cd had 4 S at 2.53 Å (of which 2 S are now 3.11 to 3.29 Å away), and lies 1.2 Å off the site.", "The defect's own relaxation in HSE06 gained 0.11 eV at +4, 0.08 eV at +3, 0.03 eV at +2, 0.01 eV at +1, 0.00 eV at 0, 0.02 eV at −1 and 0.04 eV at −2.", "At a charge of +1 the defect can capture an electron from the conduction-band bottom, which frees 1.43 eV. The atoms then move, by 5.6 amu^½ Å in mass-weighted distance, and give 0.36 eV to phonons, so the emission peaks at 1.07 eV. Of that relaxation, 0.12 eV is the correction for the cell's size, mostly for the ions' polarisation beyond it. The motion and its forces are only those within the cell. By the forces that set off that motion, the phonons' mean energy is 28 meV, and so the Huang–Rhys factor is 13. That makes the band 0.24 eV wide at half its height in the cold, and 0.34 eV at 300 K. The two states' parabolas cross 0.79 eV up, which is the classical barrier to capture without light. Any error in HSE06's gap passes into these energies. Stiff modes rule the phonons' mean energy, so the Huang–Rhys factor is a lower bound. This isn't the light of a transition within Pt's own d or f shells, which wasn't calculated. This hybrid's light, as it's calculated here, wasn't checked against measurement.", "Where Pt has a partly filled d or f shell, its levels are less sure, since its starting structures and spins come from semilocal functionals, and a hybrid too can misplace such a shell."], "on DD-RSH-CAM": ["Our DFT code then relaxed the perfect cell and ten of the defect's structures in DD-RSH-CAM, on the same lattice but without dispersion forces. The perfect cell's atoms hardly moved. The valence-band top and the gap of 2.81 eV are DD-RSH-CAM's by our DFT code for the crystal's own cell, whose atoms were relaxed likewise, but on a k-mesh and with its symmetry kept. That hardly changed the gap. DD-RSH-CAM's share of exact exchange falls from 100% at short range to 18% at long range, which is the inverse of the crystal's electronic permittivity, and is half way between at 0.4 Å.", "At each structure's end our DFT code searched for a lower electronic state, with the net spin free. The atoms were held in that search, so it can miss a state that is lower only once they have moved. For the states that count it found none more than 0.03 eV lower.", "With r²SCAN+rVV10, VASP also relaxed the states that are stable or nearly so in a larger supercell, of 96 atoms whose images lie 13.5 Å apart, and corrected them likewise. That changed their energies by +0.07 eV at +2, 0.00 eV at +1, −0.04 eV at 0, −0.03 eV at −1 and −0.10 eV at −2. DD-RSH-CAM wasn't run in that cell, and its energies at those charges are given the same changes. Any other charge takes the change of the nearest one that was repeated.", "As the Fermi level rises through the gap, the defect's charge goes from +1 to 0, then −1. (+1/0) lies 1.06 eV above the valence-band top and 1.75 eV below the conduction-band bottom. (0/−1) lies 2.19 eV above the valence-band top and 0.62 eV below the conduction-band bottom.", "Counting from the valence-band top, the study from r²SCAN+rVV10's energies, in HSE06's gap of 2.2 eV, has (+1/0) at 0.88 eV; (0/−1) at 1.73 eV.", "At a charge of +1, with three unpaired electrons and 49% of the atoms' spin on one Pt, it has 4 S at 2.37 Å, where Cd had 4 S at 2.53 Å. At a charge of 0, with two unpaired electrons and 61% of the atoms' spin on one Pt, it has 4 S at 2.39 to 2.45 Å, where Cd had 4 S at 2.53 Å, and lies 0.3 Å off the site. At a charge of −1, with one unpaired electron and 63% of the atoms' spin on one Pt, it has 3 S at 2.30 to 2.50 Å, where Cd had 4 S at 2.53 Å (of which 1 S is now 3.11 Å away), and lies 0.8 Å off the site.", "At a charge of −2 it can rearrange, but the best such structure that was found misses being stable by 0.03 eV where it comes nearest: it has 2 S at 2.27 Å and 1 Cd at 2.71 Å, where Cd had 4 S at 2.53 Å (of which 2 S are now 3.13 to 3.29 Å away), and lies 1.3 Å off the site.", "The defect's own relaxation in DD-RSH-CAM gained 0.17 eV at +4, 0.12 eV at +3, 0.04 eV at +2, 0.01 eV at +1, 0.01 eV at 0, 0.04 eV at −1 and 0.04 eV at −2.", "At a charge of +1 the defect can capture an electron from the conduction-band bottom, which frees 1.75 eV. Of that relaxation, 0.12 eV is the correction for the cell's size, mostly for the ions' polarisation beyond it. The motion and its forces are only those within the cell. By the forces that set off that motion, the phonons' mean energy is 29 meV, and so the Huang–Rhys factor is 14. That makes the band 0.26 eV wide at half its height in the cold, and 0.36 eV at 300 K. The two states' parabolas cross 1.1 eV up, which is the classical barrier to capture without light. Any error in DD-RSH-CAM's gap passes into these energies. Stiff modes rule the phonons' mean energy, so the Huang–Rhys factor is a lower bound. This isn't the light of a transition within Pt's own d or f shells, which wasn't calculated. This hybrid's light, as it's calculated here, wasn't checked against measurement.", "Where Pt has a partly filled d or f shell, its levels are less sure, since its starting structures and spins come from semilocal functionals, and a hybrid too can misplace such a shell."]}, "run_times": ["HSE06 single point, with a search for lower states, in our DFT code, 2 runs (48 atoms): 497 to 574 s each on 8 vCPUs (AMD EPYC, Intel Xeon).", "HSE06 relaxation, with a search for lower states, in our DFT code, 11 runs (48 atoms): 305 to 1,424 s each on 8 vCPUs (AMD EPYC, Intel Xeon).", "HSE06 band edges of the host in our DFT code (4 atoms): 19 s on 16 vCPUs (Intel Xeon).", "HSE06 relaxation of the host's own cell in our DFT code (4 atoms): 7 s on 8 vCPUs (AMD EPYC).", "DD-RSH-CAM single point, with a search for lower states, in our DFT code, 2 runs (48 atoms): 212 to 2,297 s each on 8 vCPUs (AMD EPYC, Intel Xeon).", "DD-RSH-CAM relaxation, with a search for lower states, in our DFT code, 11 runs (48 atoms): 406 to 1,298 s each on 8 vCPUs (AMD EPYC, Intel Xeon).", "DD-RSH-CAM band edges of the host in our DFT code (4 atoms): 26 s on 16 vCPUs (Intel Xeon).", "DD-RSH-CAM relaxation of the host's own cell in our DFT code (4 atoms): 24 s on 8 vCPUs (Intel Xeon).", "HSE06 single point of a reference in our DFT code, 2 runs (1 to 2 atoms): 9 to 24 s each on 8 vCPUs (AMD EPYC).", "r²SCAN+rVV10 single point, with a search for lower states, in our DFT code, 4 runs (48 atoms): 65 to 311 s each on 8 vCPUs (Intel Xeon).", "r²SCAN+rVV10 single point of a reference in our DFT code, 2 runs (1 to 2 atoms): 4 to 5 s each on 8 vCPUs (AMD EPYC)."]}